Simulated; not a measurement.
{"formula": "Cr(O2)F2", "space_group": "C2/m", "property": "relaxed structure and formation energy", "method": {"name": "r²SCAN+rVV10", "program": "dft", "known_error": "On layered crystals in our tests, it missed measured formation enthalpies by 0.08 eV per atom and volumes by 1.9% on average; but in 131 F-rich crystals, r²SCAN+rVV10, mostly without a U, made every volume smaller than the measured one, by 6% on average. Its competing phases and elements may have used any of our builds. Put on one zero, their energies agreed within 0.13 meV per atom in nine of ten, but about one magnetic run in fifty ended in another state."}, "notes": ["The hull is built from a list of measured and predicted phases of these elements, in the same method. Most of those were relaxed by a learned potential and then loosely by DFT, which in a few left the potential's cell as it was.", "In our tests the cohesive energies of 22 transition metals missed by 0.4 eV per atom on average, and a compound carries its elements' errors in proportion.", "Its gap is called direct or indirect in the zone of the magnetic cell, which is twice as large as the crystal's primitive cell and folds its bands.", "Without a U, the gap in r²SCAN+rVV10 of a compound with moments on an open d shell can be several times too narrow.", "r²SCAN+rVV10 can choose the wrong magnetic order, or give one to a crystal that really has none."], "structure": {"cell": {"a": 9.611, "b": 2.944, "c": 4.541, "beta": 110.57}, "sites": [["Cr", "2a", 0, 0, 0], ["O", "4i", 0.057, 0, 0.4523], ["F", "4i", 0.3671, 0, 0.9688]], "relaxed_in": "r²SCAN+rVV10", "before_relaxation": {"source": "a calculated one from the Alexandria database", "space_group": "P-1", "cell": {"a": 3.163, "b": 3.484, "c": 8.181, "alpha": 92.15, "beta": 91.18, "gamma": 116.75}, "sites": [["Cr", "1a", 0, 0, 0], ["O", "2i", 0.0835, 0.06, 0.4329], ["F", "2i", 0.3426, 0.6963, 0.8834]]}}, "values": {"formation_energy_eV_per_atom": -1.931, "energy_above_hull_meV_per_atom": 207, "cohesive_energy_eV_per_atom": 4.18, "band_gap_eV": 1.03, "gap_is_direct": false, "least_direct_gap_eV": 1.05, "density_g_per_cm3": 3.37, "volume_Å3_per_atom": 12.03, "magnetic_order": "antiferromagnetic", "kind_of_order_is_decided_in_this_method": true, "net_moment_μB_per_formula_unit": 0.0, "dimensions_of_bonding": 2, "is_polar": false, "nearest_neighbours_Å": {"O–O": 1.31, "Cr–F": 1.92}, "neighbours": {"Cr": "4 F at 1.92 Å and 2 O at 1.93 Å [CrF₄O₂ octahedron, angles 80 to 100°]", "O": "1 O at 1.31 Å and 1 Cr at 1.93 Å (O–O–Cr 113°)", "F": "2 Cr at 1.92 Å (100° apart)"}, "shortest_distances_of_other_pairs_Å": {"Cr–Cr": 2.94}, "lowest_mixture_of_other_formulas": [{"formula": "CrF3", "space_group": "R-3c", "share_of_atoms": 0.533, "formation_energy_eV_per_atom": -3.133, "structure_is_from": "the Materials Project"}, {"formula": "O2", "space_group": "C2/m", "share_of_atoms": 0.267, "formation_energy_eV_per_atom": -0.068, "structure_is_from": "the Materials Project"}, {"formula": "CrO2", "space_group": "P4_2/mnm", "share_of_atoms": 0.2, "formation_energy_eV_per_atom": -2.245, "structure_is_from": "the Materials Project"}], "energy_above_that_mixture_meV_per_atom": 207}, "measured": ["Measured on CrO2F2 (P21/c): volume 12.49 Å³/atom (153 K, diffraction)."], "notes_on_the_results": {"notes": ["A learned potential took the first steps in at least one of the crystal's relaxations, and DFT finished the one that gave this structure. No distortion of lower symmetry was looked for, except any that an order of spins or orbitals brings, so the crystal may be unstable against one.", "The crystal's relaxation began in space group P-1 with 5 atoms in the primitive cell, and ended within 0.03 Å of the higher symmetry of space group C2/m.", "Through its 2 O and 4 F, Cr shares edges with 2 Cr.", "The strongest bonds, judged by their lengths, form layers, and the shortest contact between those is F–F at 2.79 Å.", "The formation energy is relative to antiferromagnetic bcc Cr, O₂ molecules and F₂ molecules.", "Another structure of this formula, a measured one (COD 4339750) in space group P2_1/c, lies 92 meV per atom below the crystal. That structure has a formation energy of −2.023 eV per atom and 12.2 Å³ per atom, and is listed with 20 atoms in its primitive cell. On its own mesh of k-points, that structure's gap is 2.9 eV in r²SCAN+rVV10."]}, "run_times": {"relaxation_and_ground_state": ["The learned potential PET-OMat, first guess at the structure, which DFT may not use (5 atoms): 18 s on 4 vCPUs (Intel Xeon).", "r²SCAN+rVV10 single point, 7 runs (5 atoms, spin-polarised): from 11 s (256 k-points, light settings) to 14 s (288 k-points, light settings) on 4 vCPUs (AMD EPYC), summing to 89 s.", "r²SCAN+rVV10 single point, 24 runs (spin-polarised): from 7 s (5 atoms, 360 k-points, light settings) to 16 s (20 atoms, 108 k-points, light settings) on 16 vCPUs, summing to 4.3 min.", "r²SCAN+rVV10 relaxation, 10 runs (spin-polarised): from 7 s (5 atoms, 256 k-points, 2 steps) to 41 s (5 atoms, 432 k-points, 12 steps) on 16 vCPUs (AMD EPYC), summing to 2.6 min.", "r²SCAN+rVV10 single point, 7 runs (10 atoms, spin-polarised, light settings): from 13 s (126 k-points) to 27 s (240 k-points) on 16 vCPUs (AMD EPYC), summing to 2.1 min.", "r²SCAN+rVV10 single point, 73 runs (spin-polarised): from 8 s (10 atoms, 40 k-points, light settings) to 2.6 min (20 atoms, 140 k-points, light settings) on 4 vCPUs (Intel Xeon), summing to 40 min.", "r²SCAN+rVV10 relaxation, 10 runs (spin-polarised): from 37 s (10 atoms, 80 k-points, 2 steps) to 1.8 min (10 atoms, 180 k-points, 11 steps) on 4 vCPUs (Intel Xeon), summing to 11 min.", "r²SCAN+rVV10 relaxation, 6 runs (spin-polarised): from 9 s (10 atoms, 300 k-points, 3 steps) to 71 s (10 atoms, 300 k-points, 2 steps) on 16 vCPUs (Intel Xeon), summing to 2.7 min.", "r²SCAN+rVV10 single point with band energies, 3 runs (10 atoms, 300 k-points, spin-polarised): from 23 s (bands at 51 k-points) to 47 s (bands at 252 k-points) on 4 vCPUs (Intel Xeon), summing to 1.7 min.", "Together these used 6.8 vCPU-hours."]}}